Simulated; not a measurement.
{"formula": "Sr5Ir3O12", "space_group": "P-62m", "property": "relaxed structure and formation energy", "method": {"name": "r²SCAN", "program": "Our DFT code, and our DFT code for spin–orbit coupling, in r²SCAN's locally collinear form", "known_error": "On oxides and halides in our tests, it missed measured formation enthalpies by 0.07 eV per atom and volumes by 1% on average. Its competing phases and elements may have used any of our builds. Put on one zero, their energies agreed within 0.13 meV per atom in nine of ten, but about one magnetic run in fifty ended in another state."}, "notes": ["A learned potential took the relaxation's first steps, and DFT finished it. No distortion of lower symmetry was looked for, except any that an order of spins or orbitals brings, so the crystal may be unstable against one.", "The values with spin–orbit coupling rest on a further run, with no atom moved and the spins started along c. All the others leave it out. In our tests on six compounds, our DFT code and VASP differed by 0.01 eV per atom on average in the coupling's effect on the formation energy.", "The hull is built from a list of measured and predicted phases of these elements, in the same method. Most of those were relaxed by a learned potential and then loosely by DFT, which in a few left the potential's cell as it was.", "In our tests the cohesive energies of 22 transition metals missed by 0.4 eV per atom on average, and a compound carries its elements' errors in proportion.", "The states at the Fermi level are averaged over about 0.1 eV.", "A label such as Sr1 counts that element's sites, in the structure's order.", "The formation energy is relative to fcc Sr (ferromagnetic in r²SCAN, unlike the real metal; the moments lower that metal by about 8 meV per Sr atom), fcc Ir and O₂ molecules.", "Our list of phases has no other structure of this formula, so none was compared.", "Without a U, r²SCAN can turn an insulating oxide or halide with moments into a metal.", "The magnetic orders were compared without spin–orbit coupling, which is strong on Ir, and can change which is lowest.", "r²SCAN can give a metal moments that are too large, or that the real one lacks, and can choose the wrong order."], "caution": "Some of these results are doubtful; see the notes after them.", "values": {"formation_energy_eV_per_atom": -2.079, "energy_above_hull_meV_per_atom": 0, "cohesive_energy_eV_per_atom": 5.3, "band_gap_eV": 0.0, "states_at_fermi_level_per_eV_per_atom": 0.19, "unenhanced_sommerfeld_coefficient_mJ_per_K2_per_mol_of_atoms": 0.45, "density_g_per_cm3": 7.24, "volume_Å3_per_atom": 13.84, "magnetic_order": "ferrimagnetic", "kind_of_order_is_decided_in_this_method": false, "net_moment_μB_per_formula_unit": 1.66, "formation_energy_with_spin_orbit_eV_per_atom": -2.097, "band_gap_with_spin_orbit_eV": 0.0, "states_at_fermi_level_with_spin_orbit_per_eV_per_atom": 0.17, "dimensions_of_bonding": 3, "is_polar": false, "nearest_neighbours_Å": {"Ir–O": 1.95, "Sr–O": 2.49}, "neighbours": {"Sr1": "9 O (6 at 2.53 and 3 at 2.88 Å)", "Sr2": "7 O (2 at 2.49, 4 at 2.51 and 1 at 2.57 Å)", "Ir": "6 O (2 at 1.95, 2 at 2.04 and 2 at 2.06 Å) [IrO₆ octahedron, angles 74 to 107°]", "O1": "2 Ir at 2.04 Å (107° apart) and 3 Sr (1 at 2.57 and 2 at 2.88 Å)", "O2": "2 Ir at 2.06 Å (106° apart) and 2 Sr at 2.49 Å", "O3": "1 Ir at 1.95 Å and 4 Sr (2 at 2.51 and 2 at 2.53 Å)"}, "shortest_distances_of_other_pairs_Å": {"Sr–Sr": 3.28, "Ir–Ir": 3.28, "Sr–Ir": 3.49}, "lowest_mixture_of_other_formulas": [{"formula": "Sr3IrO6", "space_group": "P1", "share_of_atoms": 0.5, "formation_energy_eV_per_atom": -2.306, "structure_is_by_analogy": true}, {"formula": "SrIrO3", "space_group": "Cmcm", "share_of_atoms": 0.5, "formation_energy_eV_per_atom": -1.845, "structure_is_by_analogy": true}], "energy_above_that_mixture_meV_per_atom": -4}, "structure": {"cell": {"a": 9.874, "c": 3.279}, "sites": [["Sr", "2c", "1/3", "2/3", 0], ["Sr", "3f", 0.2805, 0, 0], ["Ir", "3g", 0.6647, 0, 0.5], ["O", "3f", 0.5409, 0, 0], ["O", "3f", 0.7905, 0, 0], ["O", "6k", 0.214, 0.4416, 0.5]], "relaxed_in": "r²SCAN", "before_relaxation": {"source": "a guess, made by putting other elements into another crystal's structure, and relaxing or resizing it with learned potentials", "space_group": "P-62m", "cell": {"a": 9.869, "c": 3.267}, "sites": [["Sr", "2c", "1/3", "2/3", 0], ["Sr", "3f", 0.2801, 0, 0], ["Ir", "3g", 0.6643, 0, 0.5], ["O", "3f", 0.543, 0, 0], ["O", "3f", 0.7889, 0, 0], ["O", "6k", 0.2127, 0.4421, 0.5]]}}, "notes_on_the_results": {"notes": ["Through its 9 O, Sr1 shares faces with 5 Sr, edges with 6 Ir, and corners with 9 Sr. Through its 7 O, Sr2 shares faces with 2 Sr, edges with 2 Sr and 4 Ir, and corners with 6 Sr and 2 Ir. Through its 6 O, Ir shares edges with 8 Sr and 2 Ir, and corners with 2 Sr.", "The relaxed crystal is itself among the listed phases, one built by analogy with a form of Ca₅Ir₃O₁₂.", "The magnetic order is undecided, since the lowest states are too close to rank with confidence.", "It has no gap, as the valence and conduction bands overlap, by at least 0.44 eV.", "With spin–orbit coupling it has no gap, as the valence and conduction bands, of both spins together, overlap by at least 0.46 eV. Without it there is none, as they overlap by at least 0.44 eV. The two overlaps come from different k-points, so a change in them needn't all be the coupling's.", "With spin–orbit coupling, Ir's spin density can point many ways within each atom, and r²SCAN has no unique form for that. The run with it takes the locally collinear form, which follows the spin's direction at each point. The gap and Ir's spin can depend strongly on that choice, and on the code. The projected form, which is our DFT code's default and takes only the spin along one axis, tends to give narrower gaps, and the multicollinear form wider ones. None is known to be the most accurate. We haven't tested this form's energies or densities of states against another code."]}, "run_times": {"relaxation_and_ground_state": ["The learned potential PET-MAD, first guess at the structure, which DFT may not use (20 atoms): 14 s on 4 vCPUs (AMD EPYC).", "Our DFT code, r²SCAN single point, 3 runs (20 atoms): from 18 s (160 k-points, light settings) to 35 s (160 k-points, spin-polarised, light settings) on 4 vCPUs (AMD EPYC), summing to 72 s.", "Our DFT code, r²SCAN single point, 12 runs (spin-polarised): from 17 s (20 atoms, 160 k-points, light settings) to 2.6 min (40 atoms, 288 k-points) on 16 vCPUs (AMD EPYC), summing to 9.7 min.", "Our DFT code, r²SCAN relaxation, 2 runs (spin-polarised, 5 steps): 21 s (20 atoms, 192 k-points) and 32 s (40 atoms, 96 k-points) on 16 vCPUs (AMD EPYC).", "Our DFT code, r²SCAN single point with band energies, 3 runs (20 atoms, 576 k-points, spin-polarised): from 49 s (bands at 17 k-points) to 73 s (bands at 204 k-points) on 16 vCPUs (AMD EPYC), summing to 3.0 min.", "Our DFT code, r²SCAN single point with band energies (20 atoms, 81 k-points, bands at 18 k-points, with the density of states on a finer mesh, spin-polarised): 56 s on 16 vCPUs (Intel Xeon).", "Our DFT code, r²SCAN+SOC single point with band energies (20 atoms, 81 k-points, bands at 18 k-points, with a search for the band edges over many further k-points, with the density of states on a finer mesh): 10 min on 16 vCPUs (Intel Xeon).", "Together these used 6.6 vCPU-hours."]}}